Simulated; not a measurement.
{"formula": "BaLaCuTeSe2", "space_group": "Cmcm", "property": "a calculation that gave no result", "of": {"calculation": "band gap's change with temperature"}, "method": {"name": "the non-adiabatic theory of Allen, Heine and Cardona, with r²SCAN's electrons and harmonic phonons from displaced atoms in a supercell", "program": "VASP 6.6.1, and our DFT code for the ground state and the response to a field"}, "notes": ["The remaining notes are on the crystal's structure and ground state.", "r²SCAN+rVV10 puts Cu's and Ag's filled d levels too high, so such a compound's gap is typically 0.6 to 1.1 eV too narrow, and can close."], "structure": {"cell": {"a": 4.337, "b": 14.332, "c": 11.715}, "sites": [["Ba", "4c", 0, 0.2323, 0.25], ["La", "4a", 0, 0, 0], ["Cu", "4c", 0, 0.5278, 0.25], ["Te", "4c", 0, 0.9188, 0.25], ["Se", "8f", 0, 0.3701, 0.5797]], "relaxed_in": "r²SCAN+rVV10", "starting_structure": "a calculated one from the Open Quantum Materials Database"}, "ground_state": {"method": "r²SCAN+rVV10", "program": "our DFT code", "energy_above_hull_meV_per_atom": 27, "magnetic_order": "none"}, "notes_on_the_results": {"notes": ["In VASP's runs for the vibrations, its electrons didn't reach self-consistency within our tolerance and number of steps."]}, "run_times": {"this_calculation": ["Our DFT code, r²SCAN single point (12 atoms, 80 k-points): 18 s on 4 vCPUs (AMD EPYC).", "Our DFT code, r²SCAN DFPT permittivity and Born charges with their ground state (12 atoms, 80 k-points, further k-points of its own for the field's response): 57 s on 16 vCPUs (AMD EPYC).", "The learned potential PET-MAD, relaxation, and quasi-harmonic phonons in supercells (12-atom unit cell): 2.0 min on 4 vCPUs (AMD EPYC).", "The learned potential PET-OMat, relaxation, and quasi-harmonic phonons in supercells (12-atom unit cell): 1.7 min on 4 vCPUs (AMD EPYC)."]}}